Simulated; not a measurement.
{"material": "amorphous Ta₀.₆Zr₀.₄O₂.₃ on 4H-SiC", "family": "amorphous insulators on GaN and silicon carbide", "design": {"channel": "4H-SiC", "host": "Ta", "guest": "Zr", "share": 0.4, "nitrogen": 0}, "what": "one cell of amorphous Ta₀.₆Zr₀.₄O₂.₃", "formula": "Ta18Zr12O69", "method": "Quenched from the melt with the learned potential PET-MAD, which also gave the vibrations, and relaxed with its cell in r²SCAN (our DFT code). The gap with vibrations is from one snapshot, so its difference from the gap at rest is noisy. A gap is at Γ. It passes over one filled level for every 20 anions, and up to as many empty ones that are spread over fewer than ten atoms. The optical permittivity is from r²SCAN in VASP.", "check_against_measurements": {"summary": "Barriers for holes were compared with 18 photoemission values from three groups, mostly of simple oxides on GaN. A change of insulator within one group's values was 0.63 eV off, against 1.03 eV for predicting no change, but among the metal oxides alone it was hardly better than predicting no change. Barriers for electrons failed the same check (1.6 eV off, no better than no change), and oxynitrides, the interface's own dipole and the other properties are unchecked.", "properties": {"barrier for holes": {"bar": "missed, with an error in a change of 0.63 eV, where 0.5 was allowed and predicting no change gives 1.03", "least_change_taken_as_resolved": "0.65 eV"}}, "failed": {"barrier for electrons": "an error in a change of 1.63 eV, against a bar of 0.50 and 1.60 for predicting no change"}}, "known_limit": "Against 12 measured cases on GaN and SiC, ten of this method's conduction edges were within about 0.8 eV, as often high as low. MgO's was about 3 eV too low, and that of an oxide of Al and Ti 1.5 eV too high. So a change in the barrier for electrons between insulators was no better than predicting none.", "caveats": ["By our own rule, a cell is partly crystallised if its cations' strongest Bragg peak is over half a perfect crystal's. Glassy ones have 0.15 to 0.4 of it, and some lie between.", "The hybrid's gaps of these glasses can miss those of real films by about 2 eV either way. Silica's is 9.9 eV against a measured 8.9 (Afanas'ev and Stesmans, 2000), and MgO's barriers on GaN are 2.3 eV for holes and 0.1 for electrons, against a measured 1.2 and 2.8 (Supardan and colleagues, 2019)."], "quench_ps": 13.8, "partly_crystallised": false, "density_g_cm3": 6.108, "optical_permittivity_zz": 3.865, "gap_ev": {"r2scan": 4.077, "hse06": 5.161, "dielectric_dependent_pbe0": 6.013, "dielectric_dependent_pbe0_with_vibrations": 5.593}, "cations": {"Ta": {"anions_around": 5.444, "median_bond_angstrom": 1.937}, "Zr": {"anions_around": 6.083, "median_bond_angstrom": 2.093}}, "largest_force_left_ev_angstrom": 0.048, "structure_from_learned_potential": {"lattice_angstrom": [[11.39, 0.0, 0.0], [0.0, 11.39, 0.0], [0.0, 0.0, 11.39]], "sites_fractional": [["O", 0.442, 0.3327, 0.0286], ["Ta", 0.99, 0.8779, 0.2984], ["Ta", 0.9576, 0.0704, 0.5479], ["O", 0.6846, 0.713, 0.5173], ["O", 0.5007, 0.5745, 0.4469], ["O", 0.6746, 0.7669, 0.0893], ["O", 0.5475, 0.7283, 0.843], ["Ta", 0.6866, 0.8751, 0.5642], ["O", 0.901, 0.1812, 0.9531], ["O", 0.1808, 0.6875, 0.5158], ["Zr", 0.7439, 0.0526, 0.3276], ["O", 0.4523, 0.8615, 0.1224], ["O", 0.7594, 0.3409, 0.8084], ["O", 0.3283, 0.0799, 0.0707], ["O", 0.24, 0.7102, 0.2985], ["Ta", 0.665, 0.5698, 0.4195], ["O", 0.5111, 0.1438, 0.9133], ["O", 0.1249, 0.2588, 0.7933], ["Zr", 0.8751, 0.7516, 0.7968], ["O", 0.37, 0.3715, 0.8159], ["O", 0.6336, 0.9645, 0.9619], ["Ta", 0.7567, 0.9212, 0.0516], ["O", 0.2565, 0.9864, 0.3008], ["O", 0.7229, 0.5496, 0.0708], ["Zr", 0.4532, 0.9973, 0.9775], ["O", 0.8326, 0.0549, 0.1273], ["O", 0.9531, 0.3928, 0.673], ["O", 0.021, 0.481, 0.4509], ["Zr", 0.5623, 0.298, 0.87], ["O", 0.4293, 0.5864, 0.0613], ["Ta", 0.5758, 0.2771, 0.3259], ["O", 0.2634, 0.9063, 0.5591], ["O", 0.2092, 0.783, 0.7537], ["O", 0.0276, 0.9572, 0.6557], ["O", 0.759, 0.4741, 0.5285], ["O", 0.7119, 0.3147, 0.0219], ["O", 0.0961, 0.887, 0.1833], ["Ta", 0.1792, 0.704, 0.9099], ["O", 0.2756, 0.5172, 0.4125], ["O", 0.0011, 0.713, 0.3421], ["O", 0.4229, 0.7357, 0.6103], ["Zr", 0.0573, 0.447, 0.0868], ["Ta", 0.4052, 0.7615, 0.7694], ["O", 0.7903, 0.6072, 0.842], ["O", 0.9841, 0.7262, 0.6553], ["Zr", 0.3472, 0.2358, 0.1495], ["Ta", 0.1144, 0.5971, 0.3713], ["O", 0.8472, 0.8255, 0.2089], ["Zr", 0.2803, 0.847, 0.1975], ["O", 0.8162, 0.5793, 0.3217], ["O", 0.3917, 0.9103, 0.8376], ["Ta", 0.5696, 0.8309, 0.25], ["O", 0.0233, 0.7261, 0.8936], ["O", 0.3499, 0.1425, 0.6952], ["Zr", 0.3626, 0.6831, 0.4501], ["O", 0.1206, 0.51, 0.235], ["O", 0.6319, 0.6787, 0.278], ["O", 0.2189, 0.357, 0.07], ["O", 0.2458, 0.2554, 0.3137], ["O", 0.3324, 0.6288, 0.8464], ["Zr", 0.9438, 0.2648, 0.8067], ["Ta", 0.3288, 0.3575, 0.4075], ["O", 0.8967, 0.2351, 0.4791], ["Zr", 0.5751, 0.6341, 0.9909], ["O", 0.067, 0.9007, 0.4501], ["Ta", 0.8289, 0.2246, 0.0975], ["O", 0.923, 0.0305, 0.3411], ["Zr", 0.3365, 0.4625, 0.975], ["Ta", 0.7762, 0.4606, 0.9189], ["O", 0.7299, 0.216, 0.2484], ["Ta", 0.2706, 0.2773, 0.7205], ["Ta", 0.81, 0.653, 0.1789], ["Ta", 0.1138, 0.8176, 0.612], ["O", 0.3768, 0.1078, 0.4697], ["O", 0.6452, 0.901, 0.3884], ["O", 0.9383, 0.4205, 0.937], ["O", 0.5932, 0.4827, 0.8983], ["Ta", 0.9022, 0.3923, 0.5236], ["O", 0.2608, 0.34, 0.5706], ["O", 0.8532, 0.8634, 0.9365], ["Zr", 0.5104, 0.1415, 0.5856], ["O", 0.5649, 0.2536, 0.7024], ["O", 0.648, 0.4261, 0.3285], ["O", 0.238, 0.7969, 0.0258], ["O", 0.479, 0.3028, 0.4732], ["Ta", 0.2388, 0.0297, 0.456], ["O", 0.1117, 0.1277, 0.5065], ["O", 0.9442, 0.5989, 0.1105], ["O", 0.5627, 0.9703, 0.6128], ["O", 0.8057, 0.9864, 0.5144], ["O", 0.6454, 0.9726, 0.1941], ["O", 0.5001, 0.1753, 0.2202], ["O", 0.7612, 0.8493, 0.7057], ["O", 0.4304, 0.8115, 0.341], ["O", 0.6327, 0.1508, 0.4368], ["O", 0.1657, 0.5479, 0.9716], ["O", 0.4307, 0.375, 0.274], ["O", 0.9482, 0.3194, 0.1544], ["O", 0.9107, 0.1441, 0.6851]]}, "structure_after_r2scan": {"lattice_angstrom": [[11.398, 0.14, 0.065], [0.14, 11.389, -0.288], [0.065, -0.288, 11.435]], "sites_fractional": [["O", 0.4411, 0.3366, 0.0294], ["Ta", 0.9892, 0.8726, 0.3049], ["Ta", 0.9712, 0.0732, 0.5339], ["O", 0.6962, 0.7171, 0.5087], ["O", 0.5008, 0.5889, 0.4445], ["O", 0.6755, 0.768, 0.093], ["O", 0.5359, 0.7208, 0.8593], ["Ta", 0.6989, 0.8785, 0.5653], ["O", 0.9004, 0.1749, 0.9476], ["O", 0.1754, 0.6903, 0.5228], ["Zr", 0.747, 0.0514, 0.3241], ["O", 0.4524, 0.8615, 0.1235], ["O", 0.7541, 0.3302, 0.8146], ["O", 0.3309, 0.0902, 0.0683], ["O", 0.2368, 0.7076, 0.3044], ["Ta", 0.6636, 0.5719, 0.4155], ["O", 0.5158, 0.1412, 0.9106], ["O", 0.1202, 0.2577, 0.7852], ["Zr", 0.8669, 0.7429, 0.7952], ["O", 0.3622, 0.365, 0.8183], ["O", 0.6387, 0.9633, 0.9616], ["Ta", 0.756, 0.9191, 0.0537], ["O", 0.2536, 0.982, 0.2928], ["O", 0.7235, 0.5506, 0.0712], ["Zr", 0.4575, 0.001, 0.9803], ["O", 0.8358, 0.0519, 0.1248], ["O", 0.9397, 0.3924, 0.6781], ["O", 0.021, 0.4861, 0.4636], ["Zr", 0.5621, 0.2951, 0.8707], ["O", 0.417, 0.5934, 0.0658], ["Ta", 0.5771, 0.2791, 0.3214], ["O", 0.2745, 0.8865, 0.5362], ["O", 0.2099, 0.7867, 0.759], ["O", 0.0593, 0.9831, 0.657], ["O", 0.7556, 0.4728, 0.521], ["O", 0.7133, 0.3142, 0.0275], ["O", 0.0942, 0.8704, 0.189], ["Ta", 0.1748, 0.6958, 0.9092], ["O", 0.2759, 0.525, 0.4187], ["O", 0.9969, 0.7135, 0.3541], ["O", 0.4283, 0.7353, 0.621], ["Zr", 0.0543, 0.4458, 0.0891], ["Ta", 0.3994, 0.7589, 0.7777], ["O", 0.7867, 0.5967, 0.8363], ["O", 0.979, 0.7538, 0.6531], ["Zr", 0.3466, 0.2458, 0.1509], ["Ta", 0.112, 0.5962, 0.3811], ["O", 0.844, 0.8284, 0.2189], ["Zr", 0.2801, 0.8322, 0.1964], ["O", 0.815, 0.5787, 0.3176], ["O", 0.3929, 0.9131, 0.841], ["Ta", 0.5688, 0.8345, 0.2534], ["O", 0.0205, 0.7016, 0.8734], ["O", 0.3465, 0.1403, 0.6766], ["Zr", 0.3562, 0.6985, 0.4566], ["O", 0.1126, 0.5054, 0.2426], ["O", 0.6295, 0.6795, 0.2738], ["O", 0.2178, 0.3583, 0.0701], ["O", 0.2472, 0.2616, 0.3151], ["O", 0.3229, 0.621, 0.8424], ["Zr", 0.9394, 0.2573, 0.8026], ["Ta", 0.3282, 0.3645, 0.4106], ["O", 0.909, 0.2348, 0.4767], ["Zr", 0.5673, 0.6343, 0.0032], ["O", 0.0634, 0.9101, 0.4566], ["Ta", 0.8306, 0.2233, 0.0947], ["O", 0.9275, 0.0344, 0.3423], ["Zr", 0.3332, 0.4624, 0.9764], ["Ta", 0.7742, 0.4594, 0.9206], ["O", 0.733, 0.2134, 0.2477], ["Ta", 0.2664, 0.2764, 0.7146], ["Ta", 0.8081, 0.6556, 0.1813], ["Ta", 0.117, 0.8296, 0.6219], ["O", 0.3911, 0.0916, 0.454], ["O", 0.6462, 0.9059, 0.3887], ["O", 0.9355, 0.4171, 0.9376], ["O", 0.5887, 0.4806, 0.9071], ["Ta", 0.9025, 0.3938, 0.5262], ["O", 0.2603, 0.3475, 0.5723], ["O", 0.8556, 0.8478, 0.9419], ["Zr", 0.5133, 0.1435, 0.5772], ["O", 0.5574, 0.2563, 0.7012], ["O", 0.6451, 0.4279, 0.3193], ["O", 0.2327, 0.7965, 0.0229], ["O", 0.477, 0.3021, 0.4696], ["Ta", 0.2503, 0.0217, 0.4505], ["O", 0.126, 0.1304, 0.4987], ["O", 0.9455, 0.6021, 0.1116], ["O", 0.5744, 0.9803, 0.6099], ["O", 0.8223, 0.9746, 0.5161], ["O", 0.6439, 0.9746, 0.1946], ["O", 0.5046, 0.1795, 0.2114], ["O", 0.7509, 0.8451, 0.7126], ["O", 0.4278, 0.8122, 0.3393], ["O", 0.6384, 0.1558, 0.4326], ["O", 0.1636, 0.5487, 0.9812], ["O", 0.4296, 0.3798, 0.2765], ["O", 0.9482, 0.3189, 0.152], ["O", 0.9069, 0.1419, 0.6744]]}, "run_times": ["r²SCAN and HSE06 on the channel's crystal in our DFT code (8 atoms): 8 s on 16 vCPUs (Intel Xeon).", "melt, quench and vibrations of the glass with PET-MAD, 6 runs (99 atoms): 1,758 to 2,033 s each on 4 vCPUs (AMD EPYC).", "r²SCAN relaxation of the glass in our DFT code, 6 runs (99 atoms): 160 to 727 s each on 16 vCPUs (AMD EPYC, Intel Xeon).", "levels of the glass in our DFT code, once with HSE06 and twice with dielectric-dependent PBE0, 6 runs (99 atoms): 276 to 419 s each on 16 vCPUs (AMD EPYC, Intel Xeon).", "melt and quench of the insulator on the channel with PET-MAD, 10 runs (279 atoms): 811 to 1,523 s each on 16 vCPUs (AMD EPYC).", "r²SCAN relaxation of the stack in our DFT code, 10 runs (375 atoms): 249 to 514 s each on 16 vCPUs (Intel Xeon)."]}